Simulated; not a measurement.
{"formula": "CrRh3", "space_group": "Pm-3m", "property": "magnetic moments under pressure", "method": {"name": "r²SCAN, from cells of slightly less and more volume with the shape and atoms relaxed, at 0 K", "program": "dft", "known_error": "In our tests of r²SCAN on three strongly magnetic metals, the net moment's fall with pressure was within 12% of the measured one in two of them, but three times too small in YFe₂, and in 29 crystals whose d ln m/d ln V was 1 or more, another meta-GGA found no magnetic order in half, and typically differed by a factor of two in the rest."}, "notes": ["The remaining notes are on the crystal's structure and ground state.", "r²SCAN can give a metal moments that are too large, or that the real one lacks, and can choose the wrong order."], "values": {"log_moment_slope_with_log_volume": 1.18, "hydrostatic_bulk_modulus_GPa": 241}, "structure": {"cell": {"a": 3.784}, "sites": [["Cr", "1a", 0, 0, 0], ["Rh", "3c", 0, 0.5, 0.5]], "relaxed_in": "r²SCAN", "starting_structure": "a calculated one from the Materials Project"}, "ground_state": {"method": "r²SCAN", "program": "dft", "energy_above_hull_meV_per_atom": 0, "magnetic_order": "antiferromagnetic"}, "notes_on_the_results": {"notes": ["With 2% less and more volume (steps of 0.02 in ln V), and the shape and atoms relaxed, in the same magnetic order, the pressure changes by +5.07 and −4.59 GPa, which is a bulk modulus of 241 GPa.", "The integral of the spin density's size, which is 0.88 μB per atom, changes by −2.40% when squeezed and by +2.30% when stretched, so d ln m/d ln V is 1.18.", "The remaining notes are on the crystal's structure and ground state.", "An estimate puts this formula's other structure higher. It rests on a stored DFT result in the DFT code's r²SCAN."]}, "run_times": {"this_property": ["r²SCAN relaxation in a fixed cell, 3 runs (8 atoms, 9×9×9 k-mesh, spin-polarised, 1 step): 5 to 19 s each on 16 vCPUs, summing to 29 s."]}}